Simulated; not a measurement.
{"formula": "Rb2KYCl6", "space_group": "P2_1/c", "property": "electric field gradients and quadrupole couplings", "method": {"name": "r²SCAN+rVV10", "program": "dft", "known_error": "In our tests on 74 crystals, 83 quadrupole couplings of various elements lay typically 10% from the measured ones, and within 25% four times in five, though small ones can be far off."}, "notes": ["The gradients are for atoms at rest. Vzz is the tensor's principal value of largest size. A coupling is the size of eQVzz/h, for the isotope's tabulated quadrupole moment Q (Stone, IAEA, INDC(NDS)-0833, 2021). A site's number counts its element's sites in the structure's order.", "The remaining notes are on the crystal's structure and ground state.", "The gap of a halide in r²SCAN+rVV10 is typically 25 to 35% too narrow, by our tests."], "values": {"sites": {"Rb": {"Vzz_1e21_V_per_m2": -1.77, "asymmetry": 0.43, "isotope": "87Rb", "quadrupole_coupling_size_MHz": 5.72, "highest_NQR_line_MHz": 2.95}, "K": {"Vzz_1e21_V_per_m2": 0.52, "asymmetry": 0.47, "isotope": "39K", "quadrupole_coupling_size_MHz": 0.764, "highest_NQR_line_MHz": 0.396}, "Y": {"Vzz_1e21_V_per_m2": 0.77, "asymmetry": 0.76}, "Cl1": {"Vzz_1e21_V_per_m2": 3.08, "asymmetry": 0.33, "Vzz_axis": "towards a neighbouring Y", "isotope": "35Cl", "quadrupole_coupling_size_MHz": 6.09, "highest_NQR_line_MHz": 3.1}, "Cl2": {"Vzz_1e21_V_per_m2": 3.59, "asymmetry": 0.43, "Vzz_axis": "towards a neighbouring Y", "isotope": "35Cl", "quadrupole_coupling_size_MHz": 7.09, "highest_NQR_line_MHz": 3.65}, "Cl3": {"Vzz_1e21_V_per_m2": 3.21, "asymmetry": 0.33, "Vzz_axis": "towards a neighbouring Y", "isotope": "35Cl", "quadrupole_coupling_size_MHz": 6.34, "highest_NQR_line_MHz": 3.22}}}, "structure": {"cell": {"a": 7.408, "b": 7.966, "c": 12.972, "beta": 123.9}, "sites": [["Rb", "4e", 0.222, 0.0757, 0.7496], ["K", "2a", 0, 0, 0], ["Y", "2d", 0.5, 0, 0.5], ["Cl", "4e", 0.1603, 0.1767, 0.4523], ["Cl", "4e", 0.2735, 0.7189, 0.4439], ["Cl", "4e", 0.3719, 0.0336, 0.2671]], "relaxed_in": "r²SCAN+rVV10", "starting_structure": "a calculated one from the Alexandria database"}, "ground_state": {"method": "r²SCAN+rVV10", "program": "dft", "energy_above_hull_meV_per_atom": 9, "magnetic_order": "none"}, "notes_on_the_results": {"notes": ["By Löwdin's projections, Cl1's p orbital along the axis of Vzz holds 1.83 electrons, and the two across it 1.91 each on average; Cl2's p orbital along the axis of Vzz holds 1.83 electrons, and the two across it 1.91 each on average; Cl3's p orbital along the axis of Vzz holds 1.83 electrons, and the two across it 1.91 each on average. These counts move charge from anions to cations, so they compare only between sites with like neighbours, and to about 0.03 electron. In our tests an imbalance of under 0.2 electron followed the gradient poorly."]}, "run_times": {"this_property": ["r²SCAN+rVV10 single point with electric field gradients (20 atoms, 72 k-points): 9 s on 16 vCPUs (AMD EPYC).", "r²SCAN+rVV10 single point (20 atoms, 72 k-points): 32 s on 16 vCPUs (Intel Xeon).", "Together these used 11 vCPU-minutes."]}}